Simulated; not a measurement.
{"formula": "GeAs2", "space_group": "Pbam", "property": "vacancy", "of": {"defect": "Ge vacancy", "site": ["Ge", "4g", 0.0835, 0.141, 0], "ends_as": "As on Ge's site beside a vacancy of As", "charge": 0}, "method": {"name": "r²SCAN+rVV10 supercell, relaxed in a fixed cell", "program": "dft", "known_error": "In 25 pure metals the vacancy's energy was 0.3 eV from the measured one on average and up to 1.1 eV off, and five vacancies other than O's in compounds with a gap were 0.2 to 1.1 eV too low; no alloy or metallic compound was checked, and of magnetic compounds only two oxides, whose O vacancies were 0.3 and 0.9 eV too high."}, "notes": ["It is in a supercell of 72 atoms that repeats every 10.3 Å.", "In the compound the chemical potential of Ge is at most its element's, and wherever it is lower, the vacancy costs less by as much.", "Only the neutral defect was calculated, though in a crystal with a gap a charged one may cost less.", "An element's sites are numbered in the order in which the structure lists them."], "caution": "The crystal's structure or ground state is in some doubt; see the notes after the results.", "values": {"formation_energy_with_its_atom_put_in_its_element_eV": 1.57, "element_as": "Ge (space group Fd-3m)", "change_of_net_moment_muB": 0.0}, "structure": {"cell": {"a": 10.318, "b": 14.992, "c": 3.724}, "sites": [["Ge", "4g", 0.0835, 0.141, 0], ["Ge", "4h", 0.1993, 0.7672, 0.5], ["As", "4g", 0.1528, 0.2957, 0], ["As", "4g", 0.226, 0.5423, 0], ["As", "4h", 0.0576, 0.8985, 0.5], ["As", "4h", 0.1029, 0.6132, 0.5]], "relaxed_in": "r²SCAN+rVV10", "starting_structure": "a calculated one from the Materials Project"}, "ground_state": {"method": "r²SCAN+rVV10", "program": "dft", "energy_above_hull_meV_per_atom": 0, "magnetic_order": "none"}, "notes_on_the_results": {"notes": ["Of the sites that DFT relaxed, the cheapest is Ge1. With no atom moved, it would take 3.68 eV in a run without spin, and perhaps far less with spin.", "Relaxing moves the nearest atoms: 4 As by up to 2.20 Å inwards. One As atom moves into the empty site and leaves its own, so the defect is an antisite beside a vacancy of As. The distances that shorten by 0.4 Å or more, to under 3.6 Å, are 2 As–As from 4.04 to 2.45 Å, 1 As–As from 3.72 to 2.46 Å, 1 Ge–Ge from 3.72 to 2.73 Å and 1 As–Ge from 4.45 to 3.52 Å.", "The crystal's gap in r²SCAN+rVV10 is 0.94 eV, and the vacancy leaves no level deep in it, and no free electrons or holes.", "A learned potential (PET-OMat) gave DFT its first guesses. It also pushed the atoms around this vacancy to look for other minima, and the lowest that it reached in that way led DFT to the form that counts. Such a search can miss a still lower one. 18 further starting structures for DFT had a new bond or two between the vacancy's anions, or one anion moved into the empty site. Those gave no clearly lower form. Also relaxed: Ge2 from a starting structure with an anion in the empty site, 0.10 eV higher (its largest move is As's 2.26 Å and its shortest new contact is As–As at 2.44 Å); Ge2 from a pushed guess, 0.18 eV higher (its largest move is As's 2.31 Å and its shortest new contact is As–As at 2.45 Å); Ge1 from its first guess, 0.30 eV higher (its largest move is As's 2.29 Å and its shortest new contact is As–As at 2.47 Å); Ge2 from a starting structure with an anion in the empty site, 0.34 eV higher; Ge1 from a starting structure with an anion in the empty site, 0.35 eV higher; Ge2 from its first guess, 0.48 eV higher; Ge1 from a starting structure with bonded anions, 0.85 eV higher; Ge2 from a starting structure with bonded anions, 0.97 eV higher; Ge1 from the undistorted crystal, 1.29 eV higher.", "The remaining notes are on the crystal's structure and ground state.", "At its size, the gap in r²SCAN+rVV10 is typically 20 to 40% too narrow, by our tests, and can be under half the real one."]}, "run_times": {"this_property": ["The learned potential PET-OMat, relaxations of a supercell with a vacancy (71 atoms, 2 defect positions): 61 s on 16 vCPUs (Intel Xeon).", "r²SCAN+rVV10 relaxation in a fixed cell, 32 runs (4 k-points): from 19 s (71 atoms, 6 steps) to 4.5 min (71 atoms, spin-polarised, 22 steps) on 16 vCPUs, summing to 45 min.", "r²SCAN+rVV10 single point, 56 runs (71 atoms): from 21 s to 1.9 min (both of those: 4 k-points, spin-polarised) on 16 vCPUs, summing to 50 min.", "r²SCAN+rVV10 single point, 2 runs (24 atoms): 14 s (12 k-points) and 29 s (36 k-points) on 4 vCPUs (Intel Xeon).", "Together these used 26 vCPU-hours.", "Its runs, timed or not, include those on the perfect crystal, but not any shared ones behind its element's energy."]}}